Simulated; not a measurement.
{"formula": "La4GeBi2", "space_group": "I-42d", "property": "magnetic ordering temperature, exchange couplings and magnons", "method": {"name": "r²SCAN linear response, with a classical Monte Carlo", "program": "The DFT code and UppASD 6.0.2"}, "notes": ["The spins are turned slightly, with all the electrons free to relax, and the energy is mapped on E = −Σ J e·e over pairs of unit vectors, so a positive J favours parallel spins.", "The model leaves out anisotropy, which can hold a collinear order against a small gain.", "The Curie–Weiss temperature is much rougher than an ordering temperature, and can have the wrong sign where couplings compete.", "A coupling's neighbours are the number of such pairs that an atom of its first site has, on average.", "The values leave out spin–orbit coupling."], "caution": "Some of these results are doubtful; see the notes after them.", "values": {"curie_temperature_K": null, "mean_field_temperature_K": null, "curie_weiss_temperature_K": 215, "model_keeps_the_order": false, "magnon_bandwidth_meV": null, "mean_spins_with_what_they_induce_μB": {"La": 0.43}, "chief_couplings": [{"pair": "La–La", "distance_Å": 3.52, "neighbours": 1, "J_meV": 10.5}, {"pair": "La–La", "distance_Å": 3.82, "neighbours": 1, "J_meV": 12.5}, {"pair": "La–La", "distance_Å": 3.97, "neighbours": 1, "J_meV": 2.6}, {"pair": "La–La", "distance_Å": 4.2, "neighbours": 2, "J_meV": 3.3}, {"pair": "La–La", "distance_Å": 4.35, "neighbours": 2, "J_meV": 6.4}, {"pair": "La–La", "distance_Å": 4.53, "neighbours": 2, "J_meV": 5.8}]}, "structure": {"cell": {"a": 9.618, "c": 9.842}, "sites": [["La", "16e", 0.0688, 0.1944, 0.2953], ["Ge", "4a", 0, 0, 0], ["Bi", "8d", 0.3871, 0.25, 0.125]], "relaxed_in": "r²SCAN+rVV10", "starting_structure": "a calculated one, made by putting other elements into a structure from the Materials Project or the Crystallography Open Database and relaxing it with the learned potential PET-OMat"}, "ground_state": {"method": "r²SCAN+rVV10", "program": "dft", "energy_above_hull_meV_per_atom": 20, "magnetic_order": "ferromagnetic"}, "notes_on_the_results": {"notes": ["No d or f shell in it has a moment of over 0.25 μB, so the model takes the atoms with the largest moments for its spins. Such moments needn't act as rigid spins, so its temperatures may be far off.", "In this calculation it is a metal.", "All of one atom's couplings add up to: La +55.6 meV. The model fades them out between 12 and 24 Å, and each sum is of the faded ones, though the chief couplings are given whole.", "Cooled in UppASD, the model ends in a spiral with a period of about 31 Å, 0.85 meV per spin below this order. That gain is 3.0% of the cooled state's energy. In that state the La–La pairs at 4.35 Å that are parallel in this order have a mean cosine of +0.88, and the La–La pairs at 4.53 Å that are parallel in this order have a mean cosine of +0.88.", "In a classical Monte Carlo (UppASD) the cooled state orders at 121 K, against 221 K in mean field. Since that state isn't the collinear order that was calculated, neither of its temperatures is given as a value. Couplings from small turns may not hold so far from the calculated order, so they suggest only that turning some spins would lower it. Moments this small change their size as they turn, which the model leaves out, so the temperatures may be wrong by a factor of two or more.", "The response is on a k-mesh of 216 points, with a smearing of 0.1 eV.", "A metal's distant couplings converge slowly. In our test on 142 metals of up to 16 atoms, by the force theorem, a k-mesh 1.5 times as fine, with the couplings faded out by 36 Å, changed the mean-field temperature by a median 1%. It changed those stiffnesses and magnon speeds that we would give as values by a median 3%, and one in ten by over 14%, and it reversed the order's stability against small turns in 9 of the metals.", "The remaining notes are on the crystal's structure and ground state.", "DFT often gives a metal weak moments that the real one lacks, so this one's may not be real."]}, "run_times": {"this_property": ["r²SCAN single point (14 atoms, 32 k-points, spin-polarised, light settings): 24 s on 4 vCPUs (AMD EPYC).", "r²SCAN single point with exchange couplings (14 atoms, 6×6×6 k-mesh, spin-polarised): 11 min on 60 vCPUs (Intel Xeon).", "UppASD, classical Heisenberg Monte Carlo temperature scan with the model's ground state (8 spins and 4,012 couplings per cell, supercells of some thousands of spins): 16 min on 2 vCPUs (AMD EPYC).", "Together these used 11 vCPU-hours."]}}